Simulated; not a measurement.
{"formula": "VPt3", "space_group": "I4/mmm", "property": "shifts of the vibrations at Γ with pressure", "method": {"name": "harmonic modes at Γ, from force constants by displacements in r²SCAN, in cells with 2% less and more volume, with the shape and atoms relaxed, in the same magnetic order", "program": "The DFT code, with our own scripts for the modes and their slopes", "known_error": "In our only test on a metal, Sb, the slope was nearly twice the measured one, while in 14 insulators without moments, half of 62 measured slopes, all under 10 cm⁻¹ per GPa, were met within 0.4."}, "notes": ["A Grüneisen parameter is −d ln ν/d ln V, and a slope is that times the frequency over the bulk modulus, both at zero pressure and 0 K.", "In our tests, two codes' Grüneisen parameters differed by up to 0.15 for lines above 170 cm⁻¹, and mostly by up to 0.4 for those from 90 to 150, and none under 90 was compared. For a line near 90 cm⁻¹ that pressure softens fast, they were −5.9 and −4.4.", "In our tests on 20 non-magnetic metals in r²SCAN, 1.5 times the k-points along each axis changed the highest line's Grüneisen parameter by 3% or less in 18, and by 10 and 14% in the other two.", "The magnetic order lowers the symmetry, and so splits some lines. Their means are given.", "The k-points can move a metal's low modes far: in our tests a denser mesh raised one by half in one metal, and made a large imaginary one real in another.", "The values leave out spin–orbit coupling.", "The remaining notes are on the crystal's structure and ground state.", "r²SCAN can give a metal moments that are too large, or that the real one lacks, and can choose the wrong order."], "caution": "Some of these results are doubtful; see the notes after them.", "structure": {"cell": {"a": 3.861, "c": 7.91}, "sites": [["V", "2a", 0, 0, 0], ["Pt", "2b", 0, 0, 0.5], ["Pt", "4d", 0, 0.5, 0.25]], "relaxed_in": "r²SCAN", "starting_structure": "a measured one from the Crystallography Open Database"}, "values": {"highest_mode_slope_cm-1_per_GPa": 2.2, "highest_mode_gruneisen_parameter": 3.01, "least_gruneisen_parameter_of_modes_from_50_cm-1": 2.36, "modes": [{"frequency_cm-1": 109, "symmetry": "B1g", "allowed_in": "Raman", "gruneisen_parameter": 2.9, "slope_cm-1_per_GPa": 1.3, "kinetic_energy_and_motion": "Pt 100%"}, {"frequency_cm-1": 126, "symmetry": "Eu", "allowed_in": "infrared", "gruneisen_parameter": 2.7, "slope_cm-1_per_GPa": 1.4, "kinetic_energy_and_motion": "Pt 100%"}, {"frequency_cm-1": 177, "symmetry": "Eg", "allowed_in": "Raman", "gruneisen_parameter": 2.36, "slope_cm-1_per_GPa": 1.6, "kinetic_energy_and_motion": "Pt 100%"}, {"frequency_cm-1": 177, "symmetry": "A2u", "allowed_in": "infrared", "gruneisen_parameter": 2.39, "slope_cm-1_per_GPa": 1.7, "kinetic_energy_and_motion": "Pt 100%"}, {"frequency_cm-1": 181, "symmetry": "Eu", "allowed_in": "infrared", "gruneisen_parameter": 2.9, "slope_cm-1_per_GPa": 2.1, "kinetic_energy_and_motion": "V 92%"}, {"frequency_cm-1": 187, "symmetry": "A2u", "allowed_in": "infrared", "gruneisen_parameter": 3.01, "slope_cm-1_per_GPa": 2.2, "kinetic_energy_and_motion": "V 92%"}], "bulk_modulus_GPa": 254, "percent_change_of_axes_for_1_percent_of_volume": {"a": 0.32, "c": 0.36}}, "ground_state": {"method": "r²SCAN", "program": "dft", "energy_above_hull_meV_per_atom": 0, "magnetic_order": "antiferromagnetic"}, "notes_on_the_results": {"notes": ["If it's really a metal, free electrons largely hide the infrared lines.", "A separate calculation of its harmonic spectrum, by frozen waves, found no imaginary mode at its own wavevectors."]}, "run_times": {"this_property": ["r²SCAN relaxation in a fixed cell, 8 runs (8 atoms, 800 k-points, spin-polarised, 1 step): 12 to 19 s each on 16 vCPUs (AMD EPYC), summing to 2.2 min.", "r²SCAN finite-difference Γ-point phonons with their ground state, 3 runs (8 atoms, 800 k-points, spin-polarised): 8.1 to 10 min each on 16 vCPUs (AMD EPYC), summing to 28 min.", "Together these used 8.0 vCPU-hours."]}}